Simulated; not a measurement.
{"conductor": "NiAl (CsCl type)", "grain_boundary": "asymmetric 27.8° boundary (2 -8 7)/(-10 4 1) (Σ13)", "series": ["Asymmetric high-angle grain boundaries in NiAl (CsCl type)", "The asymmetric 27.8° boundary (2 -8 7)/(-10 4 1) (Σ13) in cubic conductors"], "method_of_the_energies": "Plane-wave PAW DFT in our DFT code, at 0 K, without vibrations or spin–orbit coupling. The periodic cell has 228 atoms, and two boundaries about 15 Å apart, which an inversion makes alike. r²SCAN relaxed its atoms (to 0.015 eV/Å, on a coarser mesh, and without the program's test for saddles) and its third vector. The energies are single points on a mesh of 22 k-points in the whole zone, in a single layer along the normal, with a Gaussian smearing of 0.15 eV extrapolated to none, and with the search for lower electronic states on. Those in PBEsol and RPBE are on r²SCAN's structures, scaled evenly to each method's own bulk volume. The plane waves fade out smoothly around 480 eV in r²SCAN, 450 eV in PBEsol and 450 eV in RPBE. The boundary's energy is the excess over the perfect crystal, on the same k-points in the plane, so that much of their error cancels.", "method_of_the_resistance": "Landauer transmission at zero bias between two semi-infinite perfect crystals, from plane-wave PAW DFT in our DFT code, in r²SCAN, PBEsol and LAK (the meta-GGA of Lebeda, Aschebrock and Kümmel), all on one structure. The junction's potential comes from a slab of 341 atoms, with about 15 Å or more of each crystal, k-points that span 38 Å or more, a Gaussian smearing of 0.1 eV and no search for lower electronic states. Each crystal's potential comes from a bulk run of its own. The plane waves fade out smoothly around 480 eV in r²SCAN, 360 eV in PBEsol and 570 eV in LAK. The conductance per area, G, is averaged over the electrons' energies at 300 K, with the atoms at rest, and is summed over 62 inequivalent k-points in r²SCAN, on a fixed mesh of 12×10. With G₁ and G₂ the perfect crystals' ballistic conductances, the specific resistance is 1/G − (1/G₁ + 1/G₂)/2, a formula that takes the arriving electrons' directions to be randomised. 1 fΩ m² is 10⁻¹⁵ Ω m². The junction is one boundary of the periodic cell, cut midway to the next on each side, and not relaxed again. The program's second, refined self-consistent run was left out.", "structure_found_by": "Learned potentials only proposed the structures. 4 independent searches, and one more from their best, made 20,346 trials on the learned NEP89 and PET-MAD-XS, many with annealing, that varied the grains' slide and the boundary's number of atoms, and exchanged unlike atoms, at the crystal's own composition. The learned PET-MAD ranked the best, and another learned potential annealed the lowest again. r²SCAN relaxed 15 candidates, and this is the lowest that ended soundly, as the relaxation's mesh ranked them. No larger repeat was tried, and the search kept the boundary to a layer about 10 Å thick.", "tests": "These tests began from our usual meshes, which have a single layer of k-points along the normal. We tested one randomly drawn high-angle boundary in each of nine conductors, in r²SCAN. Grains about 1.7 times as thick changed the energy by at most 3%. Outside MoSi2, they changed the resistance by 4% in Cu and by under 2% in the rest. In six, 18 Å of each crystal in place of 11, and a finer sum over k-points, each changed the resistance by under 1%. MoSi2's changed by 7% with a longer slab and by 2% with a finer sum. Searches twice as long, from other seeds, changed the energy by at most 1.9% for eight boundaries in elemental metals and eight in compounds, but two of their resistances by 5 and 9%. For one boundary each in CoAl, RhAl, IrAl, NiSi and NiSi2, 22 Å of each crystal in place of 15 changed the resistance by at most 0.4%, though a crystal's potential had strayed by up to 0.5 eV. On 15 ordered grain boundaries in 11 conductors, 25 Å of each crystal in the slab changed the resistance by at most 0.5%. As a second code, SIESTA with TBtrans repeated 21 of our smaller general boundaries and faults in PBEsol, on the same structures and by the same formula. Of those, 9 had guests, and all were drawn at random. Our DFT code's whole resistance differed from SIESTA's by a median 0.9%, and by at most 19%.", "lab_check": "We found no usable measurement of the resistance of a boundary or fault in such a compound. On elemental metals' clean boundaries this method missed its lab check, as in earlier studies, since real polycrystals resisted up to several times as much. These energies haven't been compared with measurements.", "geometry": {"chosen": "At random, from the boundaries with unlike planes on the two sides that fit a small periodic cell, are turned by over 15° and lie over 10° from a symmetric one, leaving out those near Σ3 to Σ11. It stands for a general boundary, but isn't a draw from a real film's.", "lower grain": {"plane": "(2 -8 7)", "along_x": "[-1 -2 -2]"}, "upper grain": {"plane": "(-10 4 1)", "along_x": "[-1 -2 -2]"}, "disorientation_deg": 27.8, "that_smallest_equivalent_rotation's_axis_from_the_boundary's_normal_deg": 46, "sigma": 13, "largest_strain_of_either_grain_in_the_plane_percent": 0.0, "r²SCAN_lattice_constants_A": [2.864, 2.864, 2.864]}, "doubts": ["Some of these results are doubtful; see the notes after them."], "energy_J_m2": {"r²SCAN": 1.36, "PBEsol": 1.26, "RPBE": 1.12}, "resistance": {"r²SCAN": {"specific_resistance_fOhm_m2": 0.672, "conductance_per_fOhm_m2": 0.606, "perfect_crystal's_ballistic_conductance_per_fOhm_m2": {"lower grain": 1.04, "upper grain": 1.01}, "percent_of_channels_reflected": {"lower grain": 41.6, "upper grain": 39.8}, "percent_that_must_reflect_for_want_of_a_channel_at_the_same_wavevector_of_this_cell": {"lower grain": 7.0, "upper grain": 4.0}, "change_in_the_resistance_on_every_other_k_point_percent": 0.4}, "PBEsol": {"specific_resistance_fOhm_m2": 0.647, "conductance_per_fOhm_m2": 0.6172, "perfect_crystal's_ballistic_conductance_per_fOhm_m2": {"lower grain": 1.04, "upper grain": 1.01}, "percent_of_channels_reflected": {"lower grain": 40.8, "upper grain": 39.0}, "percent_that_must_reflect_for_want_of_a_channel_at_the_same_wavevector_of_this_cell": {"lower grain": 7.0, "upper grain": 4.0}, "change_in_the_resistance_on_every_other_k_point_percent": 0.7}, "LAK": {"specific_resistance_fOhm_m2": 0.717, "conductance_per_fOhm_m2": 0.5895, "perfect_crystal's_ballistic_conductance_per_fOhm_m2": {"lower grain": 1.04, "upper grain": 1.0}, "percent_of_channels_reflected": {"lower grain": 43.2, "upper grain": 41.3}, "percent_that_must_reflect_for_want_of_a_channel_at_the_same_wavevector_of_this_cell": {"lower grain": 7.0, "upper grain": 4.0}, "change_in_the_resistance_on_every_other_k_point_percent": -0.2}}, "its_range_across_methods_as_percent_of_their_mean": 10.3, "resistivity_that_one_such_boundary_across_a_line_every_10_nm_would_add_uOhm_cm": {"r²SCAN": 6.72, "PBEsol": 6.47, "LAK": 7.17}, "resistance_over_that_of_a_wall_that_scatters_every_electron_at_random": {"r²SCAN": 0.69, "PBEsol": 0.66, "LAK": 0.73}, "copper_by_the_same_methods": {"of": "the same boundary", "specific_resistance_fOhm_m2": {"r²SCAN": 0.178, "PBEsol": 0.178, "LAK": 0.182}, "this_one's_over_that": {"r²SCAN": 3.8, "PBEsol": 3.6, "LAK": 3.9}}, "another_form_of_this_boundary": {"about": "In r²SCAN, the next form, as the relaxation's mesh ranked them.", "energy_J_m2": 1.37, "specific_resistance_fOhm_m2": 0.636}, "the_boundary": {"about": "In r²SCAN, against the perfect crystal with as many atoms. An atom is disturbed if its dozen or so nearest neighbours lie, as a root mean square, over 0.25 Å from their places on either side, where one of the wrong element counts as missing.", "repeat's_area_A2": 88.7, "excess_volume_A3_per_A2": 0.29, "disturbed_atoms_per_nm2": 44.0, "thickness_of_their_layer_A": 6.3, "change_in_pairs_within_2.67_A_per_nm2": {"Al–Al": 5.6, "Al–Ni": -31.6, "Ni–Ni": 18.0}, "shortest_distances_A": {"Al–Al": {"here": 2.5, "in_the_bulk": 2.86}, "Al–Ni": {"here": 2.29, "in_the_bulk": 2.48}, "Ni–Ni": {"here": 2.37, "in_the_bulk": 2.86}}, "roomiest_hole's_distance_to_its_atoms_A": {"here": 1.96, "in_the_bulk": 1.6}}, "structure": {"repeat_in_the_plane_A": [[8.5913, 0.0, 0.0], [2.8638, 10.3254, 0.0]], "lower_crystal": {"fills_the_heights_below_A": -0.066, "vectors_A": [[-8.5913, 0.0, 0.0], [-2.8638, -10.3254, 0.0], [3.8184, 1.3238, 0.2648]], "atoms_A": [["Ni", 2.386, -0.662, -0.132], ["Al", 0.0, 0.0, 0.0]]}, "atoms_between_A": [["Al", 0.0, 0.0, 0.0], ["Ni", 6.211, 0.676, 0.068], ["Al", 3.824, 1.318, 0.249], ["Ni", 1.431, 1.961, 0.465], ["Al", 7.639, 2.637, 0.569], ["Ni", 5.257, 3.302, 0.606], ["Al", 2.872, 3.973, 0.755], ["Ni", 9.062, 4.624, 0.986], ["Al", 6.686, 5.274, 1.081], ["Ni", 4.309, 5.978, 1.158], ["Al", 1.915, 6.633, 1.244], ["Ni", 8.11, 7.274, 1.494], ["Al", 5.732, 7.953, 1.645], ["Ni", 3.348, 8.623, 1.699], ["Al", 9.554, 9.281, 1.792], ["Ni", 7.166, 9.926, 1.993], ["Al", 1.921, 0.258, 2.189], ["Ni", 8.135, 0.916, 2.301], ["Al", 5.747, 1.591, 2.364], ["Ni", 3.365, 2.253, 2.457], ["Al", 0.956, 2.901, 2.705], ["Ni", 7.176, 3.56, 2.874], ["Al", 4.783, 4.241, 2.885], ["Ni", 2.402, 4.942, 2.939], ["Al", 8.575, 5.556, 3.239], ["Ni", 6.187, 6.178, 3.309], ["Al", 3.836, 6.936, 3.413], ["Ni", 10.054, 7.557, 3.434], ["Al", 7.657, 8.165, 3.728], ["Ni", 5.272, 8.895, 3.994], ["Al", 2.911, 9.534, 4.021], ["Ni", 9.112, 10.148, 4.027], ["Al", 3.848, 0.515, 4.222], ["Ni", 1.445, 1.163, 4.513], ["Al", 7.652, 1.814, 4.582], ["Ni", 5.288, 2.546, 4.606], ["Al", 2.872, 3.215, 4.621], ["Ni", 9.031, 3.82, 4.988], ["Ni", 4.267, 5.275, 5.123], ["Al", 6.695, 4.492, 5.124], ["Al", 1.911, 5.848, 5.134], ["Al", 5.797, 7.102, 5.51], ["Al", 9.656, 8.385, 5.677], ["Ni", 8.141, 6.416, 5.686], ["Ni", 3.48, 7.839, 5.753], ["Ni", 7.243, 9.024, 5.936], ["Al", 5.682, 0.731, 6.237], ["Ni", 3.377, 1.615, 6.275], ["Ni", 8.132, 0.078, 6.367], ["Al", 4.94, 9.838, 6.499], ["Ni", 2.33, 4.151, 6.716], ["Al", 4.651, 3.634, 6.776], ["Al", 0.921, 2.093, 6.795], ["Ni", 7.046, 2.659, 6.843], ["Ni", 1.902, 6.569, 7.373], ["Al", 8.73, 4.691, 7.44], ["Ni", 6.434, 5.095, 7.534], ["Al", 4.372, 6.392, 7.695], ["Al", 7.121, 7.36, 7.777], ["Ni", 9.055, 8.774, 7.851], ["Ni", 4.253, 0.082, 8.063], ["Al", 2.895, 8.696, 8.11], ["Ni", 2.689, 2.389, 8.406], ["Al", 6.936, 0.595, 8.528], ["Ni", 5.267, 8.771, 8.829], ["Ni", 0.74, 0.629, 8.889], ["Al", 4.971, 2.331, 8.889], ["Al", 2.711, 4.716, 9.026], ["Ni", 7.313, 2.862, 9.32], ["Al", 9.48, 6.894, 9.423], ["Ni", 5.125, 4.728, 9.605], ["Al", 7.658, 8.904, 9.79], ["Ni", 3.334, 6.964, 9.863], ["Al", 2.944, 0.651, 9.953], ["Al", 1.023, 2.843, 10.051], ["Al", 7.603, 5.042, 10.162], ["Ni", 10.107, 9.124, 10.236], ["Al", 5.722, 7.033, 10.483], ["Ni", 5.393, 0.758, 10.576], ["Ni", 3.398, 2.984, 10.796], ["Al", 3.875, 9.207, 10.808], ["Al", 7.774, 1.049, 11.069], ["Ni", 9.973, 5.132, 11.081], ["Al", 5.798, 3.114, 11.362], ["Ni", 8.089, 7.137, 11.402], ["Al", 3.82, 5.246, 11.628], ["Ni", 6.226, 9.258, 11.651], ["Ni", 1.514, 1.116, 11.838], ["Al", 10.542, 7.361, 11.947], ["Ni", 8.154, 3.294, 11.96], ["Ni", 6.232, 5.371, 12.249], ["Al", 8.65, 9.412, 12.279], ["Al", 3.879, 1.24, 12.507], ["Ni", 4.346, 7.476, 12.553], ["Al", 1.939, 3.371, 12.751], ["Ni", 11.046, 9.625, 12.805], ["Al", 8.604, 5.456, 13.062], ["Ni", 6.274, 1.383, 13.062], ["Ni", 4.34, 3.525, 13.33], ["Al", 6.702, 7.572, 13.331], ["Al", 4.81, 9.715, 13.553], ["Ni", 2.419, 5.627, 13.661], ["Al", 8.637, 1.545, 13.758], ["Ni", 9.101, 7.695, 13.964], ["Al", 6.725, 3.641, 14.008], ["Ni", 7.19, 9.842, 14.249], ["Al", 4.818, 5.749, 14.288], ["Ni", 2.411, 1.637, 14.501], ["Al", 2.914, 7.879, 14.554], ["Ni", 9.098, 3.748, 14.767], ["Al", 9.597, 9.995, 14.819], ["Ni", 7.194, 5.861, 15.047], ["Al", 4.818, 1.8, 15.079], ["Ni", 5.292, 7.985, 15.28], ["Al", 2.906, 3.895, 15.384]], "upper_crystal": {"fills_the_heights_above_A": 15.45, "vectors_A": [[-8.5913, 0.0, 0.0], [-2.8638, -10.3254, 0.0], [-1.9092, 2.118, 0.2648]], "atoms_A": [["Ni", 5.293, 4.027, 16.045], ["Al", 2.906, 3.895, 15.384]]}}, "notes_on_the_results": {"doubts": ["In r²SCAN another form, within 0.01 J/m² of this one, resists 5% less."]}, "run_times": ["r²SCAN relaxation of the bulk, in our DFT code (2 atoms): 6 s on 16 vCPUs (AMD EPYC).", "search for the boundary's low forms, on the learned potentials NEP89, PET-MAD-XS and PET-MAD, 5 runs: 5,637 to 5,699 s each on 32 vCPUs (AMD EPYC, Intel Xeon).", "anneals by molecular dynamics, and relaxations with a learned potential, and not DFT, 3 runs (228 to 240 atoms): 314 to 333 s each on one shared H100.", "r²SCAN relaxation of a form of the boundary, in our DFT code, 6 runs (224 to 240 atoms): 156 to 334 s each on 16 vCPUs (AMD EPYC, Intel Xeon, Intel Xeon 6975P-C).", "r²SCAN single points of the grains' perfect crystals, in our DFT code, 2 runs (2 atoms): 8 to 41 s each on 16 vCPUs (AMD EPYC, Intel Xeon 6975P-C).", "r²SCAN relaxation of a form of the boundary, in our DFT code, 9 runs (228 to 240 atoms): 11 to 24 s each on one H100.", "r²SCAN single point of the bicrystal, in our DFT code, 2 runs (224 to 228 atoms): 3,252 to 3,516 s each on 16 vCPUs (Intel Xeon, Intel Xeon 6975P-C).", "PBEsol relaxation of the bulk, in our DFT code (2 atoms): 6 s on 16 vCPUs (AMD EPYC).", "PBEsol single point of the bicrystal, in our DFT code (228 atoms): 1,558 s on 16 vCPUs (Intel Xeon).", "PBEsol single points of the grains' perfect crystals, in our DFT code (2 atoms): 39 s on 16 vCPUs (Intel Xeon 6975P-C).", "RPBE relaxation of the bulk, in our DFT code (2 atoms): 6 s on 16 vCPUs (AMD EPYC).", "RPBE single point of the bicrystal, in our DFT code, in which at least one calculation stopped for want of memory: 902 s on 16 vCPUs (Intel Xeon).", "RPBE single point of the bicrystal, in our DFT code (228 atoms): 29 s on one H100.", "RPBE single points of the grains' perfect crystals, in our DFT code (2 atoms): 30 s on 16 vCPUs (AMD EPYC).", "r²SCAN transmission in our DFT code, 2 runs (339 to 341 atoms): 154 to 158 s each on one H100.", "PBEsol transmission in our DFT code (341 atoms): 151 s on one H100.", "LAK transmission in our DFT code (341 atoms): 224 s on one H100."]}